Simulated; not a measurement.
{"material": "amorphous Zr₄₈Ta₂₅Si₁₆Y₁₁ oxide", "family": "amorphous high-κ oxides", "design": {"base": "Zr", "second": "Y", "second_percent": 11, "third": "Ta", "third_percent": 25, "fourth": "Si", "fourth_percent": 16, "nitrogen": 0}, "nominal_atomic_percent": {"O": 67.43, "Si": 5.21, "Ta": 8.14, "Y": 3.58, "Zr": 15.64}, "method": "One cell of this glass, which learned potentials quenched from the melt and DFT then relaxed. One cell's values scatter about the glass's. Springs kept the hot anions from pairing. So fast a quench leaves more disorder than a real glass has, and the composition may really crystallise or unmix. VASP then calculated the cells in r²SCAN+rVV10 at one k-point, without spin. A cell counts as relaxed if no force is over 0.15 eV/Å. A learned potential proposes how the ions follow a strain or a field, and directions in which it slides are pinned. That can leave one cell's modulus a fifth too high. The moduli are Voigt's averages, an upper bound. Neighbours are counted within 1.32 times the cation's usual distance to its three nearest anions, and their means are over the cations. The mean bond length averages each kind of bond's median. The formation energy is from the elements' crystals and molecules, whose runs had their own cutoff and k-meshes, with no correction. The electrons' responses are plain r²SCAN's. The spectrum is of independent electrons on a finer mesh, with the empty bands raised by HSE06's shift. Tauc's line is fitted where α is 30,000 to 200,000 per cm, and no gap is given where it ends well below the cells' lowest transitions. The index is at 633 nm, from ε∞ in a finite field, with that spectrum's dispersion.", "check_against_measurements": {"summary": "Against measurements on dense films and bulk glasses of oxides and oxynitrides, this method's mean error, and its root-mean-square error in a change, were: density 1% low and 5% (45 cases); Young's modulus 18% low and 21% (29 cases); index 1% high and 3% (34 cases); dielectric constant κ 3% low and 37% (76 cases); Tauc gap 13% low and 23% (31 cases, and 1 with no value). Over amorphous materials of all sorts, they were 1% high and 2% for 50 bond lengths, and 1% high and 13% for 53 coordination numbers. No formation energy or thermal conductivity was compared.", "properties": {"density": {"bar": "met", "least_change_taken_as_resolved": "12%"}, "Young's modulus": {"bar": "missed, with an error in a change of 21% (23% among films), against a bar of 11% and 64% for predicting no change", "least_change_taken_as_resolved": "26%"}, "refractive index": {"bar": "missed, with an error in a change of 4.1% among films, against a bar of 3.5% and 19% for predicting no change", "least_change_taken_as_resolved": "7%"}, "dielectric constant κ": {"bar": "missed, with an error in a change of 37% (45% among films), against a bar of 15% and 90% for predicting no change", "least_change_taken_as_resolved": "57%"}, "Tauc gap": {"bar": "missed, with an error in a change of 23%, against a bar of 9% and 39% for predicting no change", "least_change_taken_as_resolved": "26%"}, "mean bond length": {"bar": "missed, with an error in a change of 2.7% among films, against a bar of 2% and 22% for predicting no change", "least_change_taken_as_resolved": "4%"}, "mean coordination number": {"bar": "missed, with an error in a change of 13% (15% among films), against a bar of 10% and 69% for predicting no change", "least_change_taken_as_resolved": "17%"}}}, "known_limit": "In the comparison with measurements, five of nine films with much La or Zr had a calculated κ of 1.6 to 1.8 times the measured one, though two of LaLuO₃ had a third too little. So a rise in κ that comes from adding either may not be real.", "atoms_in_the_cell": {"O": 66, "Si": 5, "Ta": 8, "Y": 4, "Zr": 15}, "density_g_per_cm3": 5.625, "youngs_modulus_gpa": 74.47, "mean_coordination": 5.75, "mean_bond_length_angstrom": 2.052, "formation_energy_ev_per_atom": -3.399, "static_dielectric_constant": 16.303, "refractive_index": 2.02, "tauc_gap_ev": 5.034, "bulk_modulus_gpa": 62.042, "shear_modulus_gpa": 28.644, "electronic_dielectric_constant": 3.951, "hse06_gap_between_levels_at_gamma_ev": 4.928, "failures": [], "structure_from_the_learned_potential": {"cubic_cell_side_angstrom": 10.948, "positions_angstrom": {"O": [[4.8, 7.103, 0.272], [10.233, 5.645, 2.101], [3.103, 3.203, 10.244], [2.174, 7.776, 0.643], [3.704, 7.565, 5.144], [8.678, 3.063, 7.8], [7.8, 0.498, 6.756], [0.574, 3.452, 9.07], [8.6, 5.617, 8.247], [0.206, 8.255, 2.616], [9.346, 8.129, 8.007], [5.834, 1.241, 0.219], [2.713, 5.369, 6.008], [1.58, 4.268, 3.757], [3.495, 8.346, 8.787], [8.421, 1.371, 1.248], [5.996, 2.337, 8.374], [9.289, 10.167, 2.586], [10.775, 5.757, 6.501], [7.193, 6.147, 10.174], [8.368, 2.966, 5.191], [7.625, 8.692, 10.091], [10.807, 3.231, 6.075], [5.873, 9.908, 7.816], [4.143, 8.847, 2.046], [9.429, 8.645, 4.522], [5.465, 4.002, 1.127], [1.36, 10.254, 8.327], [3.971, 0.914, 8.899], [10.259, 3.588, 0.386], [8.0, 4.336, 1.687], [10.361, 6.211, 10.186], [6.703, 8.49, 5.122], [4.111, 0.933, 2.353], [2.934, 3.051, 7.297], [8.101, 0.337, 9.752], [1.554, 5.237, 0.696], [2.039, 9.391, 3.963], [5.02, 4.612, 8.815], [1.258, 7.884, 7.034], [0.191, 9.675, 5.836], [10.582, 0.323, 0.07], [7.633, 3.185, 10.315], [1.371, 2.147, 1.062], [2.911, 9.741, 6.344], [1.953, 1.415, 4.738], [2.227, 5.699, 8.486], [5.344, 1.418, 5.621], [9.827, 8.39, 0.155], [0.677, 0.231, 2.534], [9.925, 3.03, 2.904], [5.622, 5.594, 4.422], [6.823, 4.756, 6.583], [7.003, 9.831, 1.725], [4.973, 9.931, 10.368], [10.045, 0.929, 4.731], [5.404, 6.989, 7.263], [7.422, 7.376, 2.7], [4.156, 3.361, 4.118], [10.329, 1.042, 7.894], [7.343, 10.802, 4.194], [8.393, 6.502, 5.664], [6.77, 2.296, 3.014], [2.238, 10.718, 0.312], [3.668, 6.289, 2.427], [4.545, 10.154, 4.514]], "Si": [[1.405, 9.527, 6.92], [3.341, 9.112, 4.856], [3.598, 7.494, 1.323], [0.979, 0.564, 0.966], [9.621, 4.211, 1.76]], "Ta": [[1.325, 3.659, 10.831], [6.751, 2.707, 1.066], [4.104, 2.912, 8.705], [6.445, 6.617, 5.737], [9.311, 1.555, 6.516], [8.88, 7.174, 9.625], [0.142, 9.704, 3.678], [7.832, 8.996, 3.448]], "Y": [[9.574, 2.057, 9.767], [6.213, 3.343, 4.949], [5.635, 7.984, 9.39], [6.356, 5.957, 1.373]], "Zr": [[3.316, 5.203, 4.081], [9.05, 4.621, 6.447], [3.146, 6.982, 7.3], [2.981, 10.206, 9.496], [0.556, 2.674, 4.224], [6.184, 0.458, 9.175], [8.565, 1.303, 3.23], [5.067, 10.459, 1.402], [7.015, 4.354, 8.801], [0.324, 6.973, 0.942], [8.719, 10.121, 0.375], [1.365, 4.39, 7.332], [6.177, 10.53, 5.908], [10.138, 7.691, 6.307], [3.817, 1.321, 4.215]]}}, "structure_relaxed_by_dft": {"cubic_cell_side_angstrom": 10.885, "positions_angstrom": {"O": [[4.76, 7.053, 0.253], [10.153, 5.696, 2.129], [3.083, 3.222, 10.184], [2.173, 7.862, 0.532], [3.626, 7.471, 5.053], [8.645, 3.034, 7.719], [7.788, 0.446, 6.763], [0.537, 3.421, 8.996], [8.536, 5.598, 8.141], [0.262, 8.32, 2.616], [9.336, 8.087, 7.923], [5.766, 1.234, 0.245], [2.704, 5.258, 5.961], [1.535, 4.216, 3.682], [3.483, 8.232, 8.73], [8.364, 1.415, 1.234], [5.959, 2.28, 8.353], [9.259, 10.145, 2.561], [10.73, 5.669, 6.436], [7.13, 6.108, 10.081], [8.29, 2.835, 5.113], [7.596, 8.643, 10.041], [10.725, 3.151, 5.947], [5.835, 9.794, 7.805], [4.121, 8.788, 2.061], [9.408, 8.647, 4.501], [5.374, 3.999, 1.114], [1.386, 10.129, 8.336], [3.91, 0.84, 8.913], [10.203, 3.644, 0.39], [7.922, 4.35, 1.681], [10.278, 6.166, 10.166], [6.703, 8.436, 5.101], [4.026, 0.951, 2.427], [2.911, 2.922, 7.224], [8.062, 0.358, 9.709], [1.556, 5.315, 0.702], [2.073, 9.5, 3.919], [4.951, 4.567, 8.662], [1.291, 7.801, 6.968], [0.245, 9.632, 5.824], [10.559, 0.398, 0.118], [7.579, 3.206, 10.24], [1.387, 2.275, 1.094], [2.954, 9.67, 6.296], [1.905, 1.374, 4.892], [2.151, 5.585, 8.43], [5.304, 1.367, 5.669], [9.82, 8.398, 0.109], [0.649, 0.466, 2.622], [9.817, 3.057, 2.895], [5.605, 5.534, 4.277], [6.794, 4.704, 6.48], [6.968, 9.803, 1.721], [4.949, 9.828, 10.363], [9.992, 0.833, 4.687], [5.399, 6.915, 7.158], [7.385, 7.33, 2.717], [4.083, 3.288, 4.144], [10.319, 1.018, 7.878], [7.292, 10.755, 4.176], [8.379, 6.431, 5.551], [6.673, 2.277, 2.977], [2.259, 10.731, 0.446], [3.554, 6.262, 2.372], [4.588, 10.045, 4.465]], "Si": [[1.464, 9.451, 6.904], [3.344, 9.038, 4.788], [3.553, 7.472, 1.278], [1.001, 0.687, 1.026], [9.549, 4.256, 1.767]], "Ta": [[1.315, 3.749, 10.74], [6.687, 2.723, 1.045], [4.061, 2.826, 8.65], [6.427, 6.543, 5.622], [9.306, 1.494, 6.48], [8.828, 7.129, 9.532], [0.152, 9.764, 3.726], [7.803, 8.973, 3.422]], "Y": [[9.523, 2.092, 9.723], [6.137, 3.274, 4.913], [5.619, 7.901, 9.314], [6.273, 5.939, 1.41]], "Zr": [[3.265, 5.143, 4.019], [9.005, 4.547, 6.326], [3.139, 6.842, 7.275], [2.941, 10.039, 9.579], [0.593, 2.556, 4.06], [6.129, 0.405, 9.164], [8.489, 1.332, 3.222], [5.006, 10.441, 1.466], [6.955, 4.336, 8.703], [0.32, 7.023, 0.955], [8.7, 10.096, 0.375], [1.336, 4.255, 7.222], [6.169, 10.421, 5.913], [10.126, 7.614, 6.23], [3.748, 1.247, 4.314]]}}, "run_times": ["melt and quench on the learned potential PET-MAD-S 1.6 (with VASP's single points, to correct its pressure), 6 runs (98 to 104 atoms): 3,625 to 7,490 s each on 4 vCPUs (AMD EPYC, Intel Xeon).", "r²SCAN+rVV10 relaxation in VASP, 6 runs (98 to 104 atoms): 635 to 1,349 s each on 16 vCPUs (AMD EPYC, Intel Xeon).", "r²SCAN response to a field in VASP, 4 runs (98 to 104 atoms): 2,151 to 4,198 s each on 16 vCPUs (AMD EPYC).", "r²SCAN+rVV10 force constants in VASP, 4 runs (98 to 104 atoms): 710 to 919 s each on 16 vCPUs (AMD EPYC).", "r²SCAN+rVV10 elastic constants in VASP, 6 runs (98 to 104 atoms): 783 to 1,534 s each on 16 vCPUs (AMD EPYC, Intel Xeon).", "HSE06 levels in VASP, 4 runs (98 to 104 atoms): 182 to 401 s each on 16 vCPUs (AMD EPYC, Intel Xeon).", "r²SCAN optical spectrum in VASP, 4 runs (98 to 104 atoms): 781 to 982 s each on 16 vCPUs (AMD EPYC).", "r²SCAN response to a field in VASP (again, by damped steps, as the Born charges had missed their sum rule) (104 atoms): 2,603 s on 16 vCPUs (AMD EPYC)."]}